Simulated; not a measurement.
{"formula": "WP2O7", "space_group": "Pa-3", "property": "refractive index and optical absorption", "method": {"name": "r²SCAN+U by independent particles, moved to HSE06's gap, without excitons, local fields, phonons or spin–orbit coupling", "program": "dft", "known_error": "We have no test on magnets, and in our tests on 54 other crystals with direct gaps over 1.2 eV, it missed the refractive index measured below the gap by 3% on average."}, "notes": ["Those differ slightly, which adds to the error of any difference between the runs, and can by itself fail a check.", "In a magnet one shift for all transitions is crude, and those within an ion's own shell, which colour many such crystals, are missing. Its magnetic order, with its orbitals, has less symmetry than the given structure, and so adds to any difference between polarisations. Domains, or warmth, would average that part out. If p, d or f levels of W form a band edge, spin–orbit coupling mixes them, which can brighten a weak or forbidden transition, though not one that parity forbids, and can shrink the spread between polarisations.", "Spin–orbit coupling, which is left out, may change the gap and this spectrum.", "The onsets share the error of HSE06's gap. In our one test on a magnet of a 4d or 5d metal HSE06's gap was about 2 eV wider than the measured one, and in 44 magnetic insulators of 3d metals it missed by 0.7 eV on average.", "The remaining notes are on the crystal's structure and ground state.", "A real form can lie above another if it is made at high pressure or temperature. DFT can also misrank two forms, as r²SCAN puts rutile above anatase, and hcp Co above bcc.", "The gap in r²SCAN+U may be too narrow, but a U on Mo or W can also open a gap in a crystal that is really a metal.", "The magnetic orders were compared without spin–orbit coupling, which is strong on W, and can change which is lowest.", "r²SCAN+U can choose the wrong magnetic order, or give one to a crystal that really has none."], "caution": "Some of these results are doubtful; see the notes after them.", "structure": {"cell": {"a": 8.292}, "sites": [["W", "4a", 0, 0, 0], ["P", "8c", 0.39, 0.39, 0.39], ["O", "4b", 0.5, 0.5, 0.5], ["O", "24d", 0.0547, 0.7183, 0.4094]], "relaxed_in": "r²SCAN+U (U = 3 eV on W)", "starting_structure": "a calculated one from the Materials Project"}, "values": {"refractive_index_at_long_wavelengths": 1.74, "electronic_permittivity": 3.03, "refractive_index_at_589_nm": 1.72, "abbe_number": null, "onset_of_direct_absorption_at_1_per_μm_eV": 1.81, "onset_above_band_gap_eV": 0.24, "onset_of_direct_absorption_at_10_per_μm_eV": 4.13, "direct_absorption_at_589_nm_per_μm": 0.7, "efficiency_of_an_ideal_solar_cell_0.5_μm_thick_by_direct_absorption_percent": 11.8}, "ground_state": {"method": "r²SCAN+U", "program": "dft", "energy_above_hull_meV_per_atom": 38, "magnetic_order": "antiferromagnetic"}, "notes_on_the_results": {"notes": ["Every transition is moved down by 0.22 eV, which makes the least direct gap 1.63 eV, as in HSE06. The band gap in HSE06 is 1.57 eV, and without phonons nothing is absorbed between the two.", "The transition across r²SCAN+U's least direct gap, at X, is forbidden or nearly so: its Kane energy 2|p|²/m is under 0.01 eV. No transition at that point up to 3.0 eV higher has a mean Kane energy of 1 eV.", "Some polarisation reaches 1 per μm at 1.79 eV, but from 2.12 to 2.68 eV none does, and only at 2.83 eV do they all. In between, the strongest absorption falls back to 0.00 per μm, at 2.50 eV.", "Up to 9 eV, the mean ε₂, smoothed, has 5 peaks, of which the lowest in energy and the most prominent are 0.27 at 1.9 eV, 1.8 at 4.3 eV, 1.6 at 5.2 eV and 2.3 at 6.3 eV.", "Light of 589 nm lies above the direct gap, so the index there is the real part of a complex one, which we haven't tested and which can change fast with the wavelength. The mean index rises by 0.0224 from 656 to 486 nm, for an Abbe number of 32.1, which doesn't count, since the crystal absorbs at or near those wavelengths.", "Sunlight (AM1.5G) offers 26.6 mA/cm² above the band gap of 1.57 eV, of which a film 500 nm thick on a mirror, with no reflection at its front, absorbs 10.3 by direct transitions. With only the radiative loss of a perfect absorber with that gap, a film's efficiency would be 11.8%.", "The order of its spins splits polarisations that the given structure makes alike, so the spread of the onsets is unsure, and the birefringence may owe something to that order.", "A weaker band lies below the main absorption, and the onset at 1 per μm may be either's.", "HSE06 can hold up moments and open a false gap in a compound of a 4d or 5d metal that is really a metal, as many ruthenates and molybdates are.", "The remaining notes are on the crystal's structure and ground state.", "The crystal lies 38 meV per atom above another structure of this formula, one from the Materials Project in space group P2_1."]}, "run_times": {"this_property": ["HSE06 single point with band energies (40 atoms, 3×3×3 k-mesh, bands at 4 k-points, spin-polarised): 1.9 min on 32 vCPUs (AMD EPYC).", "PBEsol+U single point, 2 runs (40 atoms, 4 k-points, spin-polarised): 13 to 14 s each on 4 vCPUs (AMD EPYC).", "PBEsol+U search for the lowest filling of the orbitals (40 atoms, 4 k-points, spin-polarised, light settings): 2.3 min on 4 vCPUs (AMD EPYC).", "HSE06 single point with band energies (40 atoms, 3×3×3 k-mesh, bands at 4 k-points, spin-polarised): 8.4 min on 32 vCPUs (AMD EPYC).", "r²SCAN+U single point with independent-particle optics, 2 runs (40 atoms, 5×5×5 k-mesh, spin-polarised): 2.4 min (1 k-point for the optics, 77 empty bands) and 48 min (141 empty bands) on 16 vCPUs (AMD EPYC).", "Together these used 19 vCPU-hours."]}}